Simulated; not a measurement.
{"subject": "Diffusion of Ag in place of Cu, with one Cu vacancy, along the Σ5 (310)[001] symmetric tilt boundary of CuAl2 (θ phase)", "series": ["Vacancies, alone or with a guest, diffusing along the Σ5 (310)[001] symmetric tilt boundary of CuAl2 (θ phase), in which the moving element changes", "Diffusion of Ag in place of Cu, with one Cu vacancy, along grain boundaries of CuAl2 (θ phase), in which the boundary changes"], "method": "Plane-wave PAW r²SCAN, at a cutoff of 450 eV, with no spin–orbit coupling, zero-point energy, tunnelling or entropy. The periodic cell has 168 sites and one defect, 9.6 Å from its images. Its size is fixed, as are the atoms at its second boundary, 13.4 Å away. The perfect crystal's cell has 96 sites, and meshes that are about as dense. A learned potential proposed the defect's forms and the hops between them, some of several atoms at once, within about 4.5 Å of the boundary. An optimiser of ours then relaxed on r²SCAN's forces the forms that might be lowest, and the forms and saddles of the lowest routes, aiming at 0.03 eV/Å, on 4 k-points and with a Gaussian smearing of 0.25 eV. Those runs had no spin. It passed by those of the host's hops that the potential, corrected by the case's DFT results, put about 0.3 eV or more under their route's top. Hops in which atoms pass from site to site in a ring round the cell, or that take an antisite about half its width from the rest of the defect, were left out. Each relaxed hop was traced from end to end, in steps that move no atom by more than about 1 Å, so a short one may have no points but its ends and its top. No frequencies were calculated. Each energy is a single point on 23 k-points, with a search for lower electronic states, extrapolated from a smearing of 0.15 eV. There the program solves a few k-points and interpolates to the rest, and the search's trials take a coarser mesh. The other methods are such single points on r²SCAN's deciding structures, on 23 k-points, scaled to their own volume of CuAl2: PBEsol (360 eV, lengths × 1.0011) and RPBE (360 eV, lengths × 1.0199). Lengths, charges and moments are r²SCAN's. A route is a chain of hops that carries Ag on without end, at least partly along the named direction, and its migration barrier is its highest point over that defect's lowest form. A guest and its vacancy or extra atom travel together, within about half the cell's width, so routes on which they part are left out. Of the host's atoms only Cu was sent from site to site, so forms and routes with antisites weren't sought, though any that turned up count. They could raise or lower the barrier. Each migration barrier counts from the lowest state in its own cell, so where the boundary binds the mover it can have a higher one than the crystal and still carry more.", "known_errors": "In random cases without a gap, a second search, twice as hard and on another potential, changed the easiest direction's value by 0.03 eV on average (2% of the mean value), and by over 0.1 eV in 4 of 32, and the other direction's by 0.02 eV on average (1% of the mean value), and by over 0.1 eV in 3 of 32. In tests, mostly of metals' grain boundaries, a new search in a cell of about twice the area changed the easiest direction's value by 0.15 eV on average (8% of the mean value), and by over 0.1 eV in 7 of 12, and the other direction's by 0.13 eV on average (6% of the mean value), and by over 0.1 eV in 3 of 11. One ordered boundary or interface at 0 K isn't a real one, which is more disordered and has many routes. ", "lab_check": "Too few measurements could be compared to pass or fail our migration barriers in conducting compounds. The mean error of r²SCAN was 1.56 eV for 3 loosely measured activation energies of guests in films of TiN (205% of their size, with all of ours too high). Such measurements disagree widely, and a film may have open gaps between its grains.", "clean_boundary": {"method": "r²SCAN", "crystal": "θ phase", "sigma": 5, "disorientation_deg": 36.87, "energy_J_m2": 0.273, "excess_volume_A": 0.07, "work_of_separation_J_m2": 2.49, "roomiest_hole_radius_A": 1.96, "roomiest_hole_radius_in_the_bulk_A": 1.85, "repeat_in_coincidence_cells": 1, "found_by": "A search of 829 trials on interatomic potentials, ranked by the learned PET-MAD, varied the grains' slide, the boundary's number of atoms and its repeat, at the crystal's composition. r²SCAN relaxed the lowest candidates, and this is the lowest of those that ended soundly, or the simplest that ties with it."}, "doubts": ["At the boundary a lone Cu vacancy's lowest route passes through antisites in r²SCAN. Those weren't sought systematically beside the guest, so the guest's barrier may be too high, and its values don't compare with that vacancy's.", "Some of these results are doubtful; see the notes after them."], "in_the_perfect_crystal": [{"defect": "Ag in place of Cu, with one Cu vacancy", "searched": {"PET-MAD": {"starts": 111, "forms": 48, "paths": 180}, "r²SCAN": {"forms": 5, "paths": 4}}, "forms": [{"form": "A", "Ag": {"neighbours_A": {"Al": [2.58, 2.58, 2.58, 2.58, 2.7, 2.7, 2.7, 2.7], "Cu": [2.62]}, "next_atom_beyond_those_A": 4.01, "Voronoi_volume_A3": 15.2, "from_the_nearest_Cu_site_A": 0.22, "Bader_charge_e": -2.36}, "emptiest_Cu_site_before_it_was_emptied": {"neighbours_A": {"Cu": [2.4, 2.4], "Al": [2.56, 2.56, 2.56, 2.56, 2.56, 2.56, 2.56, 2.56]}, "next_atom_beyond_those_A": 4.24, "Voronoi_volume_A3": 12.1}, "nearest_atom_to_that_site_now_A": 2.18, "Ag_to_that_A": 2.18, "over_the_lowest_form_eV": {"r²SCAN": 0.0}}, {"form": "B", "Ag": {"neighbours_A": {"Cu": [2.46, 2.46], "Al": [2.64, 2.64, 2.64, 2.65, 2.65, 2.65, 2.66, 2.7]}, "next_atom_beyond_those_A": 4.22, "Voronoi_volume_A3": 13.5, "from_the_nearest_Cu_site_A": 0.02, "Bader_charge_e": -2.17}, "emptiest_Cu_site_before_it_was_emptied": {"neighbours_A": {"Cu": [2.4, 2.4], "Al": [2.56, 2.56, 2.56, 2.56, 2.56, 2.56, 2.56, 2.56]}, "next_atom_beyond_those_A": 4.24, "Voronoi_volume_A3": 12.1}, "nearest_atom_to_that_site_now_A": 2.33, "Ag_to_that_A": 4.86, "over_the_lowest_form_eV": {"r²SCAN": 0.23}}, {"form": "C", "Ag": {"neighbours_A": {"Cu": [2.6, 2.72], "Al": [2.72, 2.73, 2.74, 2.8, 2.96, 2.99, 3.11, 3.12, 3.15]}, "next_atom_beyond_those_A": 3.37, "Voronoi_volume_A3": 17.4, "from_the_nearest_Cu_site_A": 2.29, "Bader_charge_e": -0.77}, "antisites": ["Ag on Al, 2.6 Å from the empty site", "Al on Cu, 4.9 Å from the empty site"], "element_of_the_empty_site": "Cu", "emptiest_Cu_site_before_it_was_emptied": {"neighbours_A": {"Cu": [2.4, 2.4], "Al": [2.56, 2.56, 2.56, 2.56, 2.56, 2.56, 2.56, 2.56]}, "next_atom_beyond_those_A": 4.24, "Voronoi_volume_A3": 12.1}, "nearest_atom_to_that_site_now_A": 0.11, "Ag_to_that_A": 2.85, "host_atoms_well_off_their_sites": 1, "over_the_lowest_form_eV": {"r²SCAN": 0.44}}, {"form": "D", "Ag": {"neighbours_A": {"Cu": [2.59, 2.86], "Al": [2.63, 2.72, 2.79, 2.82, 2.94, 2.97, 3.05, 3.09, 3.14]}, "next_atom_beyond_those_A": 3.29, "Voronoi_volume_A3": 17.2, "from_the_nearest_Cu_site_A": 2.32, "Bader_charge_e": -0.84}, "antisites": ["Ag on Al, 2.6 Å from the empty site", "Al on Cu, 4.2 Å from the empty site"], "element_of_the_empty_site": "Cu", "emptiest_Cu_site_before_it_was_emptied": {"neighbours_A": {"Cu": [2.4, 2.4], "Al": [2.56, 2.56, 2.56, 2.56, 2.56, 2.56, 2.56, 2.56]}, "next_atom_beyond_those_A": 4.24, "Voronoi_volume_A3": 12.1}, "nearest_atom_to_that_site_now_A": 0.03, "Ag_to_that_A": 2.66, "host_atoms_well_off_their_sites": 1, "over_the_lowest_form_eV": {"r²SCAN": 0.47}}], "main_hops": [{"hop": 1, "between_forms": ["B", "C"], "atoms_that_move_A": [["Ag", 2.27], ["Al", 2.27]], "Ag_at_the_top": {"neighbours_A": {"Cu": [2.51, 2.74], "Al": [2.52, 2.54, 2.67, 2.69, 2.79]}, "next_atom_beyond_those_A": 3.2, "Voronoi_volume_A3": 16.4}, "top_over_its_two_ends_eV": {"r²SCAN": [0.89, 0.68]}, "top_over_the_lowest_form_eV": {"r²SCAN": 1.12}}, {"hop": 2, "between_forms": ["C", "D"], "atoms_that_move_A": [["Cu", 2.35]], "Cu_at_the_top": {"neighbours_A": {"Al": [2.35, 2.42, 2.43], "Ag": [2.53]}, "next_atom_beyond_those_A": 3.01, "Voronoi_volume_A3": 15.6}, "top_over_its_two_ends_eV": {"r²SCAN": [0.92, 0.9]}, "top_over_the_lowest_form_eV": {"r²SCAN": 1.37}}], "lowest_route_in_any_direction": {"hops_in_a_repeat": 8, "repeat_A": 4.8, "highest_hop": 2, "migration_barrier_eV": {"r²SCAN": 1.37, "PBEsol": 1.4, "RPBE": 1.13}}}], "at_the_boundary": [{"defect": "Ag in place of Cu, with one Cu vacancy", "searched": {"PET-MAD": {"starts": 496, "forms": 299, "paths": 574}, "r²SCAN": {"forms": 66, "paths": 48, "further_tops_looked_at": 33}}, "forms": [{"form": "A", "Ag": {"height_A": 1.79, "neighbours_A": {"Al": [2.59, 2.59, 2.6, 2.67, 2.75, 2.78, 2.83, 2.91, 3.19], "Cu": [2.89]}, "next_atom_beyond_those_A": 3.76, "Voronoi_volume_A3": 16.7, "from_the_nearest_Cu_site_A": 0.51, "Bader_charge_e": -1.71}, "emptiest_Cu_site_before_it_was_emptied": {"height_A": 1.99, "neighbours_A": {"Cu": [2.35, 2.45], "Al": [2.38, 2.52, 2.53, 2.54, 2.54, 2.56, 2.67, 2.83]}, "next_atom_beyond_those_A": 3.97, "Voronoi_volume_A3": 12.3}, "nearest_atom_to_that_site_now_A": 1.9, "Ag_to_that_A": 1.9, "over_the_lowest_form_eV": {"r²SCAN": 0.0}}, {"form": "B", "Ag": {"height_A": 1.72, "neighbours_A": {"Al": [2.56, 2.62, 2.67, 2.73, 2.74, 2.75]}, "next_atom_beyond_those_A": 3.09, "Voronoi_volume_A3": 17.3, "from_the_nearest_Cu_site_A": 1.2}, "emptiest_Cu_site_before_it_was_emptied": {"height_A": 1.99, "neighbours_A": {"Cu": [2.35, 2.45], "Al": [2.38, 2.52, 2.53, 2.54, 2.54, 2.56, 2.67, 2.83]}, "next_atom_beyond_those_A": 3.97, "Voronoi_volume_A3": 12.3}, "nearest_atom_to_that_site_now_A": 1.24, "Ag_to_that_A": 1.24, "over_the_lowest_form_eV": {"r²SCAN": 0.05}}, {"form": "C", "Ag": {"height_A": 1.63, "neighbours_A": {"Cu": [2.47, 2.48], "Al": [2.6, 2.62, 2.63, 2.65, 2.74, 2.79, 2.83, 3.15]}, "next_atom_beyond_those_A": 3.84, "Voronoi_volume_A3": 15.2, "from_the_nearest_Cu_site_A": 0.37, "Bader_charge_e": -1.56}, "antisites": ["Al on Cu, 2.4 Å from the empty site"], "element_of_the_empty_site": "Al", "emptiest_Cu_site_before_it_was_emptied": {"height_A": 1.99, "neighbours_A": {"Cu": [2.35, 2.45], "Al": [2.38, 2.52, 2.53, 2.54, 2.54, 2.56, 2.67, 2.83]}, "next_atom_beyond_those_A": 3.97, "Voronoi_volume_A3": 12.3}, "nearest_atom_to_that_site_now_A": 0.48, "Ag_to_that_A": 3.61, "host_atoms_well_off_their_sites": 1, "over_the_lowest_form_eV": {"r²SCAN": 0.26}}, {"form": "D", "Ag": {"height_A": 1.92, "neighbours_A": {"Cu": [2.43, 2.51], "Al": [2.52, 2.62, 2.63, 2.65, 2.66, 2.66, 2.74, 2.97]}, "next_atom_beyond_those_A": 3.84, "Voronoi_volume_A3": 13.9, "from_the_nearest_Cu_site_A": 0.08, "Bader_charge_e": -1.98}, "emptiest_Cu_site_before_it_was_emptied": {"height_A": 1.99, "neighbours_A": {"Cu": [2.35, 2.45], "Al": [2.38, 2.52, 2.53, 2.54, 2.54, 2.56, 2.67, 2.83]}, "next_atom_beyond_those_A": 3.97, "Voronoi_volume_A3": 12.3}, "nearest_atom_to_that_site_now_A": 2.05, "Ag_to_that_A": 4.59, "over_the_lowest_form_eV": {"r²SCAN": 0.48}}, {"form": "E", "Ag": {"height_A": 3.75, "neighbours_A": {"Cu": [2.45, 2.47], "Al": [2.61, 2.64, 2.65, 2.65, 2.67, 2.67, 2.68, 2.7]}, "next_atom_beyond_those_A": 4.01, "Voronoi_volume_A3": 13.5, "from_the_nearest_Cu_site_A": 0.05, "Bader_charge_e": -2.16}, "emptiest_Cu_site_before_it_was_emptied": {"height_A": 0.0, "neighbours_A": {"Cu": [2.39, 2.41], "Al": [2.53, 2.53, 2.54, 2.57, 2.57, 2.6, 2.6, 2.63]}, "next_atom_beyond_those_A": 4.19, "Voronoi_volume_A3": 12.3}, "nearest_atom_to_that_site_now_A": 2.28, "Ag_to_that_A": 4.85, "over_the_lowest_form_eV": {"r²SCAN": 0.72}}, {"form": "F", "Ag": {"height_A": 3.76, "neighbours_A": {"Cu": [2.46, 2.47], "Al": [2.64, 2.64, 2.65, 2.65, 2.66, 2.67, 2.67, 2.68]}, "next_atom_beyond_those_A": 3.94, "Voronoi_volume_A3": 13.5, "from_the_nearest_Cu_site_A": 0.03, "Bader_charge_e": -2.12}, "emptiest_Cu_site_before_it_was_emptied": {"height_A": 0.0, "neighbours_A": {"Cu": [2.39, 2.41], "Al": [2.53, 2.53, 2.54, 2.57, 2.57, 2.6, 2.6, 2.63]}, "next_atom_beyond_those_A": 4.19, "Voronoi_volume_A3": 12.3}, "nearest_atom_to_that_site_now_A": 2.31, "Ag_to_that_A": 4.25, "over_the_lowest_form_eV": {"r²SCAN": 0.73}}, {"form": "G", "Ag": {"height_A": 1.77, "neighbours_A": {"Cu": [2.54, 2.82], "Al": [2.55, 2.56, 2.64, 2.71, 2.8, 2.89, 2.95, 2.97, 3.15]}, "next_atom_beyond_those_A": 3.66, "Voronoi_volume_A3": 15.9, "from_the_nearest_Cu_site_A": 0.56}, "emptiest_Cu_site_before_it_was_emptied": {"height_A": 1.99, "neighbours_A": {"Cu": [2.35, 2.45], "Al": [2.38, 2.52, 2.53, 2.54, 2.54, 2.56, 2.67, 2.83]}, "next_atom_beyond_those_A": 3.97, "Voronoi_volume_A3": 12.3}, "nearest_atom_to_that_site_now_A": 2.11, "Ag_to_that_A": 3.8, "host_atoms_well_off_their_sites": 1, "over_the_lowest_form_eV": {"r²SCAN": 1.05}}, {"form": "H", "Ag": {"height_A": 1.67, "neighbours_A": {"Al": [2.58, 2.59, 2.68, 2.7, 2.73, 2.75], "Cu": [2.61, 2.67]}, "next_atom_beyond_those_A": 3.05, "Voronoi_volume_A3": 16.3, "from_the_nearest_Cu_site_A": 2.23}, "emptiest_Cu_site_before_it_was_emptied": {"height_A": 3.79, "neighbours_A": {"Cu": [2.39, 2.41], "Al": [2.52, 2.55, 2.56, 2.56, 2.56, 2.57, 2.57, 2.58]}, "next_atom_beyond_those_A": 3.99, "Voronoi_volume_A3": 12.2}, "nearest_atom_to_that_site_now_A": 2.28, "Ag_to_that_A": 2.54, "host_atoms_well_off_their_sites": 2, "over_the_lowest_form_eV": {"r²SCAN": 1.14}}, {"form": "I", "Ag": {"height_A": 3.8, "neighbours_A": {"Al": [2.48, 2.55, 2.62, 2.64, 2.64, 2.71, 2.72, 2.74], "Cu": [2.56]}, "next_atom_beyond_those_A": 3.99, "Voronoi_volume_A3": 14.9, "from_the_nearest_Cu_site_A": 0.18}, "emptiest_Cu_site_before_it_was_emptied": {"height_A": 3.79, "neighbours_A": {"Cu": [2.39, 2.41], "Al": [2.52, 2.55, 2.56, 2.56, 2.56, 2.57, 2.57, 2.58]}, "next_atom_beyond_those_A": 3.99, "Voronoi_volume_A3": 12.2}, "nearest_atom_to_that_site_now_A": 2.24, "Ag_to_that_A": 2.24, "host_atoms_well_off_their_sites": 3, "over_the_lowest_form_eV": {"r²SCAN": 1.64}}], "main_hops": [{"hop": 1, "between_forms": ["one that isn't listed", "one that isn't listed"], "atoms_that_move_A": [["Ag", 2.06], ["Al", 1.49], ["Al", 1.3]], "Ag_at_the_top": {"height_A": 1.97, "neighbours_A": {"Al": [2.47, 2.53, 2.63, 2.88, 2.95], "Cu": [2.49]}, "next_atom_beyond_those_A": 3.11, "Voronoi_volume_A3": 16.9}, "top_over_the_lowest_form_eV": {"r²SCAN": 1.3}}, {"hop": 2, "between_forms": ["one that isn't listed", "one that isn't listed"], "atoms_that_move_A": [["Ag", 2.09], ["Al", 1.72], ["Al", 1.23]], "Ag_at_the_top": {"height_A": 1.96, "neighbours_A": {"Al": [2.46, 2.54, 2.62], "Cu": [2.5]}, "next_atom_beyond_those_A": 2.89, "Voronoi_volume_A3": 17.0}, "top_over_the_lowest_form_eV": {"r²SCAN": 1.31}}, {"hop": 3, "between_forms": ["G", "C"], "atoms_that_move_A": [["Cu", 2.35], ["Al", 1.74], ["Al", 1.1], ["Al", 1.0]], "Cu_at_the_top": {"height_A": 1.81, "neighbours_A": {"Al": [2.25, 2.33, 2.51, 2.6, 2.7, 2.84], "Ag": [2.55], "Cu": [2.72]}, "next_atom_beyond_those_A": 2.92, "Voronoi_volume_A3": 14.0}, "top_over_its_two_ends_eV": {"r²SCAN": [0.29, 1.08]}, "top_over_the_lowest_form_eV": {"r²SCAN": 1.34}}, {"hop": 4, "between_forms": ["G", "D"], "atoms_that_move_A": [["Cu", 2.65], ["Ag", 1.95], ["Al", 1.17]], "Ag_at_the_top": {"height_A": 1.84, "neighbours_A": {"Cu": [2.55, 2.71], "Al": [2.56, 2.59, 2.66, 2.67, 2.71, 2.88, 2.91, 2.93]}, "next_atom_beyond_those_A": 3.56, "Voronoi_volume_A3": 15.7}, "top_over_its_two_ends_eV": {"r²SCAN": [0.29, 0.87]}, "top_over_the_lowest_form_eV": {"r²SCAN": 1.35}}, {"hop": 5, "between_forms": ["H", "F"], "atoms_that_move_A": [["Ag", 2.52], ["Al", 1.95], ["Al", 1.2]], "Ag_at_the_top": {"height_A": 2.64, "neighbours_A": {"Al": [2.48, 2.59, 2.62, 2.63, 2.9, 3.09], "Cu": [2.54, 2.86]}, "next_atom_beyond_those_A": 3.29, "Voronoi_volume_A3": 17.3}, "top_over_its_two_ends_eV": {"r²SCAN": [0.66, 1.07]}, "top_over_the_lowest_form_eV": {"r²SCAN": 1.8}}, {"hop": 6, "between_forms": ["one that isn't listed", "one that isn't listed"], "atoms_that_move_A": [["Cu", 3.02], ["Al", 0.82]], "Cu_at_the_top": {"height_A": 2.27, "neighbours_A": {"Al": [2.25, 2.29, 2.34, 2.61, 2.73], "Cu": [2.57]}, "next_atom_beyond_those_A": 3.03, "Voronoi_volume_A3": 15.0}, "top_over_the_lowest_form_eV": {"r²SCAN": 2.11}}, {"hop": 7, "between_forms": ["one that isn't listed", "one that isn't listed"], "atoms_that_move_A": [["Cu", 2.62], ["Al", 1.81], ["Al", 1.11]], "Cu_at_the_top": {"height_A": 2.53, "neighbours_A": {"Al": [2.37, 2.42, 2.54, 2.54, 2.64], "Cu": [2.39]}, "next_atom_beyond_those_A": 3.04, "Voronoi_volume_A3": 15.7}, "top_over_the_lowest_form_eV": {"r²SCAN": 2.16}}, {"hop": 8, "between_forms": ["I", "one that isn't listed"], "atoms_that_move_A": [["Cu", 2.31], ["Al", 1.72], ["Al", 1.15]], "Cu_at_the_top": {"height_A": 0.92, "neighbours_A": {"Cu": [2.33], "Al": [2.4, 2.43, 2.45, 2.46, 2.68]}, "next_atom_beyond_those_A": 3.03, "Voronoi_volume_A3": 15.0}, "top_over_the_lowest_form_eV": {"r²SCAN": 2.18}}, {"hop": 9, "between_forms": ["I", "E"], "atoms_that_move_A": [["Cu", 2.56], ["Al", 1.72], ["Al", 1.12]], "Cu_at_the_top": {"height_A": 2.48, "neighbours_A": {"Al": [2.39, 2.43, 2.54, 2.6, 2.66], "Cu": [2.45], "Ag": [2.86]}, "next_atom_beyond_those_A": 3.19, "Voronoi_volume_A3": 15.9}, "top_over_its_two_ends_eV": {"r²SCAN": [0.56, 1.48]}, "top_over_the_lowest_form_eV": {"r²SCAN": 2.2}}], "lowest_route_along_[001]": {"hops_in_a_repeat": 13, "repeat_A": {"[001]": 4.8, "[1-30]": 0.0}, "highest_hop": 4, "migration_barrier_eV": {"r²SCAN": 1.35, "PBEsol": 1.35, "RPBE": 1.15}}, "lowest_route_along_[1-30]": {"hops_in_a_repeat": 35, "repeat_A": {"[001]": 2.4, "[1-30]": 9.49}, "highest_hop": 9, "migration_barrier_eV": {"r²SCAN": 2.2, "PBEsol": 2.22, "RPBE": 1.89}}}], "result": {"in the perfect crystal": {"migration_barrier_eV": {"r²SCAN": 1.37, "PBEsol": 1.4, "RPBE": 1.13}}, "along [001]": {"migration_barrier_eV": {"r²SCAN": 1.35, "PBEsol": 1.35, "RPBE": 1.15}}, "along [1-30]": {"migration_barrier_eV": {"r²SCAN": 2.2, "PBEsol": 2.22, "RPBE": 1.89}}, "segregation_energy_eV_negative_if_bound": {"r²SCAN": -0.49, "PBEsol": -0.46, "RPBE": -0.46}, "easiest_top_over_the_lowest_state_in_the_perfect_crystal_eV": {"r²SCAN": 0.85, "PBEsol": 0.88, "RPBE": 0.69}, "easiest_direction_less_the_perfect_crystal_eV": {"r²SCAN": -0.02, "PBEsol": -0.06, "RPBE": 0.02}, "agreement": "In PBEsol the migration barrier is lower along the boundary. In r²SCAN and RPBE the difference is within 0.05 eV of zero. They span 0.08 eV, or 133% of the largest.", "with_the_segregation_energy_counted": {"about": "That difference plus the segregation energy is the change in the activation energy of the flux that this defect carries, while it's dilute and in equilibrium with the perfect crystal. A strongly bound one soon fills its sites, and then gains less. Another defect may carry more.", "easiest_direction_less_the_perfect_crystal_eV": {"r²SCAN": -0.51, "PBEsol": -0.52, "RPBE": -0.44}, "agreement": "The methods agree on the sign. In r²SCAN, PBEsol and RPBE that flux has a lower activation energy along the boundary. They span 0.08 eV, or 15% of the largest."}, "log10_rates": {"about": "The common logarithm of (kT/h) exp(−E/kT), per second, with that migration barrier as E. The prefactor is assumed, and entropies and correlation are left out, so it may be off by a few powers of ten. It's for a defect that is already there.", "at_100_C": {"easiest direction": {"r²SCAN": -5.3, "PBEsol": -5.3, "RPBE": -2.6, "spread": 2.7}, "perfect crystal": {"r²SCAN": -5.6, "PBEsol": -6.0, "RPBE": -2.4, "spread": 3.6}}, "at_400_C": {"easiest direction": {"r²SCAN": 3.0, "PBEsol": 3.0, "RPBE": 4.5, "spread": 1.5}, "perfect crystal": {"r²SCAN": 2.9, "PBEsol": 2.7, "RPBE": 4.7, "spread": 2.0}}}}, "structures": {"of": "Ag in place of Cu, with one Cu vacancy, at the boundary, relaxed in r²SCAN", "cell_A": [[9.5995, 0.0, 0.0], [-2.3999, 9.4891, 0.0], [0.0, 0.0, 26.7024]], "boundary_at_z_A": 13.35, "symbols": "Al Al Al Al Al Al Al Al Al Al Al Al Al Al Al Al Cu Cu Cu Cu Cu Cu Cu Cu Cu Cu Cu Cu Al Al Al Al Al Al Al Al Al Al Al Al Al Al Al Al Al Al Al Al Al Al Al Al Al Al Al Al Al Al Al Al Al Al Al Al Al Al Al Al Al Al Al Al Al Al Al Al Al Al Al Al Al Al Al Al Al Al Al Al Al Al Al Al Al Al Al Al Al Al Al Al Al Al Al Al Al Al Al Al Al Al Al Al Al Al Al Al Al Al Al Al Al Al Al Al Cu Cu Cu Cu Cu Cu Cu Cu Cu Cu Cu Cu Cu Cu Cu Cu Cu Cu Cu Cu Cu Cu Cu Cu Cu Cu Cu Cu Cu Cu Cu Cu Cu Cu Cu Cu Cu Cu Cu Cu Cu Cu Ag", "lowest_form_A": [[4.8, 6.38, 0.0], [4.8, 3.39, 0.0], [2.4, 5.23, 0.0], [2.4, 8.3, 0.0], [4.8, 8.8, 1.51], [2.4, 2.55, 1.64], [2.4, 2.55, 25.06], [4.8, 8.8, 25.19], [9.6, 6.38, 0.0], [9.6, 3.39, 0.0], [7.2, 5.23, 0.0], [7.2, 8.3, 0.0], [9.6, 8.8, 1.51], [7.2, 2.55, 1.64], [7.2, 2.55, 25.06], [9.6, 8.8, 25.19], [1.2, 1.06, 0.0], [3.6, 1.06, 0.0], [5.97, 4.74, 1.99], [3.63, 4.74, 1.99], [3.63, 4.74, 24.72], [5.97, 4.74, 24.72], [6.0, 1.06, 0.0], [8.4, 1.06, 0.0], [10.77, 4.74, 1.99], [8.43, 4.74, 1.99], [8.43, 4.74, 24.72], [10.77, 4.74, 24.72], [4.8, 0.73, 2.25], [2.41, 6.95, 2.27], [4.81, 3.12, 3.52], [4.8, 6.3, 3.62], [2.42, 1.31, 4.08], [2.41, 4.49, 4.22], [2.41, 6.94, 5.38], [4.81, 0.59, 5.47], [4.83, 5.07, 6.01], [4.82, 8.29, 6.05], [2.42, 1.2, 7.3], [2.41, 4.44, 7.31], [2.42, 8.88, 7.9], [4.82, 2.55, 7.99], [4.8, 5.01, 9.18], [4.82, 8.16, 9.27], [2.44, 3.14, 9.62], [2.45, 6.4, 9.79], [4.78, 2.6, 11.06], [2.38, 8.75, 11.12], [4.74, 6.92, 11.71], [2.36, 0.7, 11.84], [2.37, 3.0, 13.75], [2.33, 6.26, 13.61], [4.47, 4.53, 13.12], [4.72, 1.2, 13.33], [2.36, 0.57, 14.93], [4.79, 6.96, 14.98], [2.38, 8.77, 15.6], [4.75, 2.55, 15.59], [2.35, 6.38, 16.87], [2.36, 3.18, 16.96], [4.76, 8.18, 17.43], [4.76, 4.99, 17.54], [4.77, 2.57, 18.72], [2.37, 8.89, 18.82], [2.37, 4.41, 19.35], [2.37, 1.2, 19.41], [4.78, 8.28, 20.64], [4.78, 5.08, 20.7], [4.79, 0.6, 21.24], [2.38, 6.94, 21.32], [2.39, 4.5, 22.48], [2.39, 1.31, 22.62], [4.8, 6.3, 23.08], [4.79, 3.12, 23.18], [2.4, 6.95, 24.43], [4.8, 0.73, 24.46], [9.6, 0.73, 2.24], [7.21, 6.95, 2.28], [9.6, 3.12, 3.52], [9.6, 6.3, 3.62], [7.22, 1.31, 4.08], [7.21, 4.49, 4.22], [7.21, 6.94, 5.38], [9.61, 0.6, 5.46], [9.61, 5.08, 6.0], [9.61, 8.28, 6.06], [7.22, 1.19, 7.31], [7.21, 4.4, 7.38], [7.22, 8.88, 7.88], [9.62, 2.56, 7.99], [9.65, 5.0, 9.18], [9.61, 8.14, 9.31], [7.22, 3.19, 9.76], [7.22, 6.35, 9.84], [9.63, 2.53, 11.04], [7.16, 8.73, 11.1], [9.63, 6.9, 11.75], [7.16, 0.74, 11.85], [6.94, 3.19, 13.31], [7.17, 6.11, 13.32], [9.53, 4.04, 13.37], [9.58, 1.19, 13.35], [7.15, 0.73, 14.85], [9.51, 6.94, 15.02], [7.14, 8.76, 15.6], [9.55, 2.53, 15.66], [7.14, 6.35, 16.85], [7.13, 3.2, 16.95], [9.57, 8.18, 17.44], [9.54, 4.99, 17.57], [9.57, 2.55, 18.74], [7.16, 8.89, 18.82], [7.17, 4.41, 19.34], [7.16, 1.2, 19.41], [9.58, 8.28, 20.65], [9.57, 5.08, 20.7], [9.59, 0.59, 21.23], [7.17, 6.93, 21.32], [7.19, 4.5, 22.48], [7.19, 1.31, 22.62], [9.6, 6.3, 23.08], [9.59, 3.12, 23.18], [7.2, 6.95, 24.43], [9.6, 0.73, 24.46], [6.0, 8.56, 3.79], [3.61, 8.56, 3.79], [1.21, 2.83, 5.73], [3.62, 2.83, 5.74], [3.63, 6.65, 7.6], [6.02, 6.66, 7.61], [3.6, 0.92, 9.58], [1.21, 0.88, 9.56], [5.96, 8.47, 13.34], [3.57, 8.48, 13.35], [1.14, 4.74, 15.36], [3.53, 4.75, 15.35], [1.16, 0.92, 17.16], [3.56, 0.93, 17.16], [5.96, 6.65, 19.07], [3.56, 6.66, 19.08], [3.58, 2.83, 20.96], [1.18, 2.83, 20.97], [3.6, 8.56, 22.91], [5.99, 8.56, 22.91], [10.8, 8.56, 3.79], [8.41, 8.56, 3.79], [6.02, 2.82, 5.75], [8.41, 2.83, 5.75], [8.42, 6.65, 7.61], [10.81, 6.66, 7.62], [8.4, 0.91, 9.56], [6.01, 0.91, 9.57], [8.4, 4.73, 11.38], [5.99, 4.76, 11.36], [10.76, 8.46, 13.37], [8.35, 8.42, 13.35], [5.95, 4.73, 15.22], [8.3, 4.74, 15.32], [5.96, 0.94, 17.14], [8.35, 0.93, 17.14], [10.76, 6.65, 19.09], [8.36, 6.66, 19.08], [8.38, 2.83, 20.97], [5.98, 2.84, 20.96], [8.4, 8.56, 22.91], [10.79, 8.56, 22.92], [1.68, 4.67, 11.57]], "top_of_the_easiest_route_A": [[4.8, 6.38, 0.0], [4.8, 3.39, 0.0], [2.4, 5.23, 0.0], [2.4, 8.3, 0.0], [4.8, 8.8, 1.51], [2.4, 2.55, 1.64], [2.4, 2.55, 25.06], [4.8, 8.8, 25.19], [9.6, 6.38, 0.0], [9.6, 3.39, 0.0], [7.2, 5.23, 0.0], [7.2, 8.3, 0.0], [9.6, 8.8, 1.51], [7.2, 2.55, 1.64], [7.2, 2.55, 25.06], [9.6, 8.8, 25.19], [1.2, 1.06, 0.0], [3.6, 1.06, 0.0], [5.97, 4.74, 1.99], [3.63, 4.74, 1.99], [3.63, 4.74, 24.72], [5.97, 4.74, 24.72], [6.0, 1.06, 0.0], [8.4, 1.06, 0.0], [10.77, 4.74, 1.99], [8.43, 4.74, 1.99], [8.43, 4.74, 24.72], [10.77, 4.74, 24.72], [4.8, 0.74, 2.24], [2.39, 6.95, 2.27], [4.79, 3.12, 3.53], [4.79, 6.3, 3.62], [2.39, 1.31, 4.08], [2.39, 4.49, 4.21], [2.37, 6.94, 5.34], [4.78, 0.6, 5.46], [4.78, 5.08, 6.0], [4.77, 8.29, 6.04], [2.42, 1.2, 7.3], [2.35, 4.43, 7.31], [2.38, 8.89, 7.89], [4.81, 2.6, 8.04], [4.69, 5.07, 9.29], [4.74, 8.17, 9.25], [2.42, 3.13, 9.64], [2.19, 6.37, 9.61], [4.75, 2.62, 11.13], [2.43, 8.7, 11.1], [5.52, 7.17, 11.72], [2.5, 0.79, 11.88], [2.49, 3.05, 13.76], [2.34, 6.22, 13.8], [4.52, 4.7, 13.36], [4.87, 1.14, 13.35], [2.48, 0.6, 14.96], [4.89, 6.96, 15.06], [2.48, 8.73, 15.6], [4.78, 2.6, 15.57], [2.42, 6.3, 16.86], [2.45, 3.2, 16.93], [4.82, 8.19, 17.47], [4.79, 4.99, 17.51], [4.83, 2.56, 18.72], [2.43, 8.88, 18.82], [2.41, 4.4, 19.34], [2.43, 1.2, 19.42], [4.81, 8.28, 20.66], [4.8, 5.07, 20.7], [4.82, 0.59, 21.24], [2.41, 6.94, 21.33], [2.41, 4.5, 22.49], [2.42, 1.31, 22.63], [4.81, 6.3, 23.08], [4.81, 3.12, 23.18], [2.41, 6.95, 24.43], [4.8, 0.73, 24.46], [9.59, 0.73, 2.24], [7.19, 6.95, 2.27], [9.58, 3.12, 3.52], [9.59, 6.31, 3.61], [7.19, 1.31, 4.08], [7.19, 4.49, 4.22], [7.15, 6.93, 5.37], [9.58, 0.6, 5.45], [9.54, 5.06, 5.98], [9.55, 8.31, 6.03], [7.18, 1.19, 7.32], [7.15, 4.39, 7.39], [7.17, 8.89, 7.86], [9.59, 2.53, 7.96], [9.52, 4.94, 9.11], [9.57, 8.15, 9.28], [7.18, 3.2, 9.8], [7.24, 6.35, 9.82], [9.59, 2.49, 11.06], [7.38, 8.88, 11.14], [9.64, 6.94, 11.73], [7.26, 0.73, 11.87], [6.89, 3.2, 13.34], [7.32, 6.08, 13.48], [9.52, 3.97, 13.43], [9.75, 1.22, 13.42], [7.23, 0.74, 14.89], [9.6, 6.92, 15.06], [7.25, 8.76, 15.68], [9.63, 2.55, 15.73], [7.18, 6.34, 16.89], [7.16, 3.2, 16.97], [9.64, 8.18, 17.45], [9.61, 4.99, 17.59], [9.63, 2.56, 18.75], [7.22, 8.88, 18.84], [7.2, 4.4, 19.36], [7.22, 1.19, 19.42], [9.61, 8.29, 20.66], [9.61, 5.07, 20.71], [9.62, 0.6, 21.25], [7.21, 6.93, 21.34], [7.21, 4.49, 22.49], [7.21, 1.3, 22.63], [9.61, 6.3, 23.09], [9.61, 3.12, 23.19], [7.2, 6.95, 24.43], [9.6, 0.73, 24.46], [5.98, 8.56, 3.79], [3.59, 8.57, 3.78], [1.18, 2.83, 5.72], [3.59, 2.84, 5.76], [3.56, 6.66, 7.57], [5.94, 6.65, 7.64], [3.62, 0.91, 9.58], [1.22, 0.9, 9.53], [6.11, 8.6, 13.49], [3.71, 8.36, 13.29], [1.25, 4.71, 15.37], [5.98, 4.75, 15.3], [1.24, 0.92, 17.19], [3.63, 0.93, 17.17], [6.01, 6.65, 19.1], [3.61, 6.64, 19.08], [3.62, 2.84, 20.96], [1.22, 2.83, 20.98], [3.62, 8.56, 22.91], [6.01, 8.56, 22.92], [10.78, 8.58, 3.78], [8.39, 8.56, 3.78], [5.98, 2.82, 5.76], [8.37, 2.82, 5.75], [8.33, 6.66, 7.6], [10.72, 6.66, 7.51], [8.4, 0.9, 9.56], [6.01, 0.92, 9.61], [8.38, 4.73, 11.43], [5.96, 4.77, 11.43], [10.86, 8.46, 13.37], [8.48, 8.43, 13.39], [3.44, 6.27, 11.59], [8.37, 4.74, 15.38], [6.02, 0.92, 17.13], [8.41, 0.94, 17.19], [10.81, 6.66, 19.1], [8.41, 6.65, 19.1], [8.41, 2.83, 20.97], [6.02, 2.82, 20.97], [8.41, 8.56, 22.92], [10.81, 8.56, 22.92], [1.48, 4.65, 11.51]]}, "notes_on_the_results": {"doubts": ["For Ag in place of Cu, with one Cu vacancy, at the boundary: its route along [001] passes a form with an atom on another element's site, and such routes weren't sought systematically.", "For Ag in place of Cu, with one Cu vacancy, at the boundary: its route along [1-30] passes a form with an atom on another element's site, and such routes weren't sought systematically.", "For Ag in place of Cu, with one Cu vacancy, in the perfect crystal: its route in any direction passes a form with an atom on another element's site, and such routes weren't sought systematically."]}, "run_times": ["search for forms and paths on the learned potential PET-MAD, 2 runs (167 atoms): 41 to 9,617 s each on 16 vCPUs (AMD EPYC, AMD EPYC 9755).", "r²SCAN relaxations of forms, paths and saddles in the DFT code, 26 runs (167 atoms): 14 to 152 s each on one H100.", "force constants on the learned potential PET-MAD, from which DFT's optimiser starts, 23 runs (167 atoms): 51 to 610 s each on 8 vCPUs (AMD EPYC, AMD EPYC 9755, Intel Xeon).", "search for forms and paths on the learned potential PET-MAD, 17 runs (95 to 167 atoms): 2 to 2,354 s each on 8 vCPUs (AMD EPYC, AMD EPYC 9755, Intel Xeon).", "r²SCAN single point, with a search for lower electronic states, in the DFT code, 19 runs (167 to 168 atoms): 29 to 43 s each on one H100.", "PBEsol stresses of the perfect crystal, for its lattice, in the DFT code (6 atoms): 51 s on 16 vCPUs (AMD EPYC).", "PBEsol single point, with a search for lower electronic states, in the DFT code, 7 runs (167 to 168 atoms): 17 to 25 s each on one H100.", "RPBE stresses of the perfect crystal, for its lattice, in the DFT code (6 atoms): 49 s on 16 vCPUs (AMD EPYC).", "RPBE single point, with a search for lower electronic states, in the DFT code, 7 runs (167 to 168 atoms): 19 to 30 s each on one H100.", "r²SCAN relaxations of forms, paths and saddles in the DFT code, 7 runs (95 atoms): 108 to 717 s each on 8 vCPUs (AMD EPYC 9755).", "r²SCAN single point, with a search for lower electronic states, in the DFT code, 7 runs (95 to 96 atoms): 247 to 611 s each on 8 vCPUs (AMD EPYC, AMD EPYC 9755).", "PBEsol single point, with a search for lower electronic states, in the DFT code, 3 runs (95 to 96 atoms): 120 to 190 s each on 8 vCPUs (AMD EPYC, AMD EPYC 9755).", "RPBE single point, with a search for lower electronic states, in the DFT code, 3 runs (95 to 96 atoms): 129 to 173 s each on 8 vCPUs (AMD EPYC, AMD EPYC 9755)."]}